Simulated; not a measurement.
{"formula": "Co3InB", "space_group": "Pm-3m", "property": "plasma frequency and Fermi velocity", "method": {"name": "r²SCAN", "program": "The DFT code and BoltzTraP2 26.3.1", "known_error": "In our tests on 28 metals, its plasma frequencies missed the measured ones by 13% in the median and were mostly too high, most of all in the magnets Fe and FeSn, at 1.7 and 2.6 times the measured."}, "notes": ["BoltzTraP2 interpolated the bands from 175 irreducible k-points. The sums over the Fermi surface are at 300 K, without spin–orbit coupling, averaged over magnetic domains. The plasma frequency is Drude's, unscreened. All electrons are taken to have one mean free path λ, which isn't calculated. Correlations that make electrons heavier are left out.", "These are the figures of the magnetic order that is given, and can change much with that order.", "The remaining notes are on the crystal's structure and ground state.", "r²SCAN puts the magnetic metals Cr, Fe and Co too low in energy beside many of their compounds, so one that has been made can seem unstable, most of all where that element is among its competing phases.", "r²SCAN can give a metal moments that are too large, or that the real one lacks, and can choose the wrong order."], "caution": "The crystal's structure or ground state is in some doubt; see the notes after the results.", "values": {"plasma_frequency_eV": 2.46, "rms_fermi_velocity_1e5_m_per_s": 2.66, "resistivity_times_mean_free_path_1e-16_ohm_m2": 22.3}, "structure": {"cell": {"a": 3.864}, "sites": [["Co", "3c", 0, 0.5, 0.5], ["In", "1a", 0, 0, 0], ["B", "1b", 0.5, 0.5, 0.5]], "relaxed_in": "r²SCAN", "starting_structure": "a calculated one from the Alexandria database"}, "ground_state": {"method": "r²SCAN", "program": "dft", "energy_above_hull_meV_per_atom": 149, "magnetic_order": "antiferromagnetic", "kind_of_order_is_decided_in_this_method": false}, "notes_on_the_results": {"notes": ["On their own k-mesh, these sums have 0.38 states per eV and atom at the Fermi level.", "The remaining notes are on the crystal's structure and ground state.", "The magnetic order is undecided, since the lowest states are too close to rank with confidence.", "In its magnetic order, a distortion strains the crystal by up to 0.8%, which is averaged out in the structure that is given."]}, "run_times": {"this_property": ["r²SCAN single point with band energies, 3 runs (10 atoms, 1,024 k-points, spin-polarised): from 17 s (bands at 320 k-points) to 33 s (bands at 175 k-points) on 16 vCPUs, summing to 71 s.", "BoltzTraP2, band interpolation and Boltzmann transport, 2 runs (10 atoms, 10 bands): 4 s (72 irreducible k-points) and 5 s (175 irreducible k-points) on 4 vCPUs (AMD EPYC).", "Together these used 20 vCPU-minutes."]}}